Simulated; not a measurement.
{"formula": "Sr2AgAl3", "space_group": "Cm", "property": "Bader charges", "method": {"name": "r²SCAN, with Bader's analysis of the density", "program": "our DFT code", "known_error": "In our tests on over 100 crystals, our DFT code's and VASP's mean charges of an element differed by 0.01 e in the median, and by about 0.3 e at most, in perchlorates, where our DFT code's match a calculation with all the electrons."}, "notes": ["Sites are numbered by element in the order of the structure's list, and are given only where an element's atoms differ by 0.05 e or more.", "A Bader charge is not an oxidation state: in a salt it's usually smaller, and in an alloy it also counts how the atoms share the space.", "Our own script averages the atoms' charges, and gives any maximum of the density on a bond between two like atoms of a non-metal or metalloid to those atoms.", "Electrons between the atoms, as in an electride, count as an atom's unless the density has a maximum there."], "values": {"mean_charges_e": {"Sr": 1.3, "Ag": -1.27, "Al": -0.45}, "charges_of_unlike_sites_e": {"Al1": -0.65, "Al2": -0.16, "Al3": -0.53}, "mean_basin_volumes_Å3": {"Sr": 20.3, "Ag": 31.3, "Al": 26.6}}, "structure": {"cell": {"a": 11.195, "b": 4.707, "c": 7.885, "beta": 133.1}, "sites": [["Sr", "2a", 0, 0, 0], ["Sr", "2a", 0.1029, 0, 0.6103], ["Ag", "2a", 0.3862, 0, 0.5809], ["Al", "2a", 0.3914, 0, 0.2064], ["Al", "2a", 0.7143, 0, 0.3995], ["Al", "2a", 0.7179, 0, 0.0405]], "relaxed_in": "r²SCAN", "starting_structure": "a calculated one from the Alexandria database"}, "ground_state": {"method": "r²SCAN", "program": "our DFT code", "energy_above_hull_meV_per_atom": 20, "magnetic_order": "none"}, "run_times": {"this_property": ["Our DFT code, r²SCAN single point with Bader charges (6 atoms, 576 k-points): 24 s on 4 vCPUs (AMD EPYC)."]}}